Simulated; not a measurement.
{"formula": "Sr2MnTiO5", "space_group": "Ima2", "property": "relaxed structure and formation energy", "method": {"name": "r²SCAN+U (U = 1.7 eV on Mn and 1.4 eV on Ti)", "program": "dft", "known_error": "On oxides and halides with a U in our tests, it missed measured formation enthalpies by 0.03 eV per atom and volumes by 1% on average. Its competing phases and elements may have used one too. Put on one zero, their energies agreed within 0.13 meV per atom in nine of ten, but about one magnetic run in fifty ended in another state."}, "notes": ["A learned potential took the relaxation's first steps, and DFT finished it. No distortion of lower symmetry was looked for, except any that an order of spins or orbitals brings, so the crystal may be unstable against one.", "The hull is built from a list of measured and predicted phases of these elements, in the same method. Most of those were relaxed by a learned potential and then loosely by DFT, which in a few left the potential's cell as it was.", "The energies of the metals with a U, and of O₂, F₂ and Cl₂, each have a shift that is fitted to measured formation enthalpies.", "A label such as O1 counts that element's sites, in the structure's order.", "The formation energy is relative to fcc Sr (ferromagnetic in r²SCAN, unlike the real metal; the moments lower that metal by about 8 meV per Sr atom), Mn's fitted energy, Ti's fitted energy and O₂'s fitted energy.", "Our list of phases has no other structure of this formula, so none was compared.", "Its gap is called direct or indirect in the zone of the magnetic cell, which is twice as large as the crystal's primitive cell and folds its bands.", "In our tests on oxides of divalent Mn or Ni, the gap in r²SCAN with a U was mostly too narrow, by up to 1.8 eV.", "r²SCAN+U can choose the wrong magnetic order, or give one to a crystal that really has none."], "values": {"formation_energy_eV_per_atom": -3.017, "energy_above_hull_meV_per_atom": 42, "band_gap_eV": 1.17, "gap_is_direct": false, "least_direct_gap_eV": 1.24, "density_g_per_cm3": 4.82, "volume_Å3_per_atom": 13.72, "magnetic_order": "antiferromagnetic", "kind_of_order_is_decided_in_this_method": true, "net_moment_μB_per_formula_unit": 0.0, "dimensions_of_bonding": 3, "is_polar": true, "nearest_neighbours_Å": {"Ti–O": 1.94, "Mn–O": 2.02, "Sr–O": 2.36}, "neighbours": {"Sr": "9 O at 2.36 to 3.05 Å", "Mn": "4 O (1 at 2.02, 1 at 2.03 and 2 at 2.08 Å) [MnO₄, with angles of 99, 100, 104 and 149°]", "Ti": "6 O (2 at 1.94, 2 at 1.98 and 2 at 2.01 Å) [TiO₆ octahedron]", "O1": "2 Mn at 2.02 and 2.03 Å (121° apart) and 2 Sr at 2.36 Å", "O2": "2 Ti at 1.94 and 2.01 Å (174° apart) and 4 Sr at 2.62 to 2.72 Å", "O3": "1 Ti at 1.98 Å, 1 Mn at 2.08 Å (Ti–O–Mn 158°) and 4 Sr at 2.57 to 3.05 Å"}, "shortest_distances_of_other_pairs_Å": {"Sr–Ti": 3.28, "Sr–Mn": 3.35, "Mn–Mn": 3.52, "Sr–Sr": 3.59, "Ti–Ti": 3.94, "Mn–Ti": 3.99}, "lowest_mixture_of_other_formulas": [{"formula": "Sr2TiO4", "space_group": "I4/mmm", "share_of_atoms": 0.778, "formation_energy_eV_per_atom": -3.37, "structure_is_from": "the Materials Project"}, {"formula": "MnO", "space_group": "Fm-3m", "share_of_atoms": 0.222, "formation_energy_eV_per_atom": -1.97, "structure_is_from": "the Materials Project"}], "energy_above_that_mixture_meV_per_atom": 42}, "structure": {"cell": {"a": 15.899, "b": 5.599, "c": 5.548}, "sites": [["Sr", "8c", 0.113, 0.0101, 0], ["Mn", "4b", 0.25, 0.5572, 0.028], ["Ti", "4a", 0, 0, 0.4986], ["O", "4b", 0.25, 0.6088, 0.3879], ["O", "8c", 0.0069, 0.7464, 0.2439], ["O", "8c", 0.1241, 0.0329, 0.4828]], "relaxed_in": "r²SCAN+U (U = 1.7 eV on Mn and 1.4 eV on Ti)", "before_relaxation": {"source": "a calculated one from the Materials Project", "space_group": "Ima2", "cell": {"a": 15.952, "b": 5.702, "c": 5.625}, "sites": [["Sr", "8c", 0.1125, 0.0126, 0], ["Mn", "4b", 0.25, 0.56, 0.0262], ["Ti", "4a", 0, 0, 0.5034], ["O", "4b", 0.25, 0.6061, 0.3875], ["O", "8c", 0.0091, 0.7438, 0.2352], ["O", "8c", 0.1238, 0.0413, 0.4726]]}}, "notes_on_the_results": {"notes": ["Through its 9 O, Sr shares faces with 5 Sr and 4 Ti, edges with 2 Mn, and corners with 9 Sr and 2 Mn. Through its 4 O, Mn shares edges with 4 Sr, and corners with 4 Sr, 2 Mn (Mn–O–Mn 121°) and 2 Ti. Through its 6 O, Ti shares faces with 8 Sr, and corners with 2 Mn and 4 Ti (Ti–O–Ti 174°).", "Occupations of the d shells' natural orbitals, out of 1 for each spin, with U = 1.7 eV on Mn and 1.4 eV on Ti: Mn, majority 1.00, 0.99 × 2, 0.98, 0.95 and minority 0.11, 0.09, 0.06, 0.05 × 2; Ti, 0.29, 0.28, 0.20, 0.19, 0.17 in both spins."]}, "run_times": {"relaxation_and_ground_state": ["The learned potential PET-OMat, first guess at the structure, which DFT may not use (18 atoms): 11 s on 4 vCPUs (Intel Xeon).", "r²SCAN+U single point, 6 runs (spin-polarised): from 13 s (18 atoms, 72 k-points, light settings) to 34 s (36 atoms, 36 k-points, light settings) on 16 vCPUs, summing to 2.7 min.", "r²SCAN+U single point, 6 runs (spin-polarised): from 18 s (18 atoms, 72 k-points, light settings) to 2.3 min (36 atoms, 36 k-points, light settings) on 4 vCPUs (Intel Xeon), summing to 9.1 min.", "r²SCAN+U single point (36 atoms, 100 k-points, spin-polarised): 5 s on one H100 GPU.", "r²SCAN+U relaxation, 2 runs (18 atoms, spin-polarised): 28 s (72 k-points, 2 steps) and 76 s (32 k-points, 7 steps) on 4 vCPUs.", "r²SCAN+U relaxation (36 atoms, 25 k-points, spin-polarised, 6 steps): 59 s on 16 vCPUs (Intel Xeon).", "r²SCAN+U single point with band energies, 2 runs (36 atoms, 100 k-points, spin-polarised): 6 s (bands at 32 k-points) and 7 s (bands at 64 k-points) on one H100 GPU.", "r²SCAN+U single point with band energies (36 atoms, 100 k-points, bands at 15 k-points, spin-polarised): 59 s on 16 vCPUs (AMD EPYC).", "Together these used 2.0 vCPU-hours and 18 s of an H100."]}}